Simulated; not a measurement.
{"material": "amorphous SiO₂/largely crystalline HfO₂ with an oxide layer of V, at 10.9×10¹⁴ cations/cm²", "family": "thinner and thicker dipole layers between amorphous silica and largely crystalline hafnia", "design": {"dopant": "V", "codopant": null, "share": 50, "cations": 12}, "added_cations_1e14_per_cm2": {"V": 10.88}, "method": "Learned potentials made this structure. NEP89 quenched the two films, and PET-MAD relaxed them, and then, with every mass set to 25 u, melted the middle of the stack at 5000 K, held it at 3200 K for 4.5 ps, cooled it to 1400 K in 9 ps and then to 100 K, and relaxed it. r²SCAN at 500 eV (PAW, Γ point, dipole correction) then relaxed it for up to 12 steps, towards 0.12 eV/Å. Atoms tagged 0 stayed where the potentials put them, and those tagged 2 moved as one body. The undoped stacks' and crystalline oxides' values were calculated beforehand in the DFT code, with the same PAW files. A threshold shift is the vacuum step of a blank, which is the same stack with a layer of HfO₂, less this stack's. Each film's order is measured by the strongest Bragg peak of its outermost 12 cations, which is 1 in a perfect crystal. With only that many atoms, even a glass has a sizeable peak by chance. They are mostly atoms that are held during the melt, so either film can be less ordered nearer the layer. A cell counts only if a chain of bonds to oxygen joins the silica to the hafnia. By our own rule, a bond is within 1.25 times the sum of two covalent radii, or 3.1 Å for Ag, Cd, Hg, Tl, Pb, Bi and Po. This test wasn't applied to the blank's cells, or to those of the check against measurements. The blank's layer has as many cations as this one. What HSE06 adds to the blank is taken from a blank with eight.", "check_against_measurements": "At this dose the method failed its check. With La, Al and Y, mean shifts from the blank were 0.37 V off, where predicting no shift gives 0.29, though the three came out in the measured order. From the stack with no layer, which wasn't the check's zero, they were 0.20 V off. The measured values were interpolated or scaled from other doses, and the other elements and quantities are unchecked at this one. No measured shift was compared for V.", "limits": "There is no silicon channel, gate metal or fixed charge, and the layer was put at the interface by hand. The potentials have no explicit long-range electrostatics. PET-MAD's energies favour large dipoles more than r²SCAN's do, so it probably exaggerates differences between layers. The slab's free faces can set its gap. The melt's height is fixed by an assumed volume for each oxide, which the added thickness mostly repeats.", "zero_of_the_shifts": "The blank only adds HfO₂ to HfO₂, which should shift nothing, yet its vacuum step lies 0.41 ± 0.05 V from that of the stack with no layer, for an unknown cause. So the zero of these shifts is unsure by about that much, and those from the blank were mostly more negative than the measured ones.", "threshold_shift_of_all_cells_V": {"mean": -0.652, "standard_error": 0.079, "cells": 111, "mean_from_the_stack_with_no_layer": -0.259}, "r2SCAN": {"vacuum_step_hafnia_less_silica_eV": -0.327, "slab_gap_eV": 1.537, "highest_filled_state_shares": {"O": 0.95, "Si": 0.0, "Hf": 0.05, "V": 0.0}, "lowest_empty_state_shares": {"O": 0.25, "Si": 0.02, "Hf": 0.0, "V": 0.73}, "threshold_shift_V": -1.596, "largest_force_left_eV_per_angstrom": 0.104, "dopants": {"V": {"effective_coordination_number": 3.76, "oxygen_bond_angstrom": 1.724, "share_of_its_oxygens_on_Si": 0.34, "share_of_its_oxygens_on_Hf": 0.24}}, "strongest_Bragg_peak_of_the_outermost": {"Hf": 1.0, "Si": 0.66}, "fewest_bonds_to_cut_to_part_the_films": 6, "Si_O_Si_bridges": 41, "oxygens_on_one_Si": 14, "O_O_bonds": 0}, "structure_from_the_learned_potentials": {"cell_angstrom": [10.5, 10.5, 32.0], "elements": "O O O O O O Si O Si Si Si O O O O O Si Si Si O O O O O O Si Si Si O O O Si O O O O Si O O O O Si O O O O Si Si O O Si Si O O Si O O O O O Si Si Si Si O O O Si O O O Si O O Hf O O Hf Hf Hf O O O Hf O O O O Hf O O O Hf O O Hf O O O O Hf O Hf O O Hf O O O O O O Hf Hf Hf O Hf Hf O O O Hf Hf O Hf O O O Hf O Hf O O O O O O O O Hf Hf O O Hf V O O O V O O V V V O V O O O O O O O O O V O O V O O V V O O O O O V O V O O O O O", "tags": "010001100100101110101101100111011110100001101111011100001100000110101010222211121121122122122121222111221222211122111111122211121211212121222211111111111111111111111111111111111111111111", "positions_angstrom": [[2.609, 7.785, 8.415], [5.473, 5.273, 12.282], [5.663, 5.964, 8.632], [4.306, 8.141, 6.467], [8.296, 1.01, 6.304], [6.854, 5.992, 14.089], [8.451, 2.837, 11.812], [8.242, 5.737, 7.627], [5.286, 4.387, 8.566], [2.112, 5.72, 14.077], [10.488, 8.053, 6.581], [6.395, 3.799, 7.557], [4.312, 2.937, 12.108], [2.153, 3.563, 5.847], [5.312, 3.835, 10.04], [1.391, 9.728, 9.522], [4.536, 4.364, 11.355], [8.825, 5.439, 6.141], [1.297, 8.128, 9.241], [3.838, 4.085, 7.904], [5.061, 0.873, 10.623], [3.299, 5.278, 10.863], [0.274, 1.742, 6.137], [6.93, 2.447, 11.433], [0.95, 6.487, 14.885], [6.728, 1.001, 6.634], [0.624, 3.317, 6.381], [10.352, 7.381, 15.664], [8.418, 4.06, 12.913], [8.918, 1.497, 12.666], [6.477, 1.127, 8.262], [5.837, 0.134, 9.407], [1.429, 5.555, 12.623], [7.609, 7.129, 9.966], [2.728, 10.121, 16.261], [6.797, 8.0, 7.651], [0.278, 3.34, 9.551], [1.538, 8.068, 6.063], [9.853, 0.628, 8.331], [2.889, 5.972, 6.392], [6.051, 10.086, 6.21], [1.744, 5.696, 11.065], [1.032, 1.904, 9.814], [4.785, 4.361, 5.487], [5.657, 1.087, 13.338], [0.888, 4.623, 10.259], [5.496, 1.813, 11.878], [0.35, 0.451, 9.585], [9.567, 6.902, 5.843], [9.342, 3.126, 10.437], [7.138, 8.316, 11.016], [7.484, 4.464, 14.209], [9.976, 4.324, 5.811], [4.895, 9.647, 8.532], [7.15, 6.618, 8.444], [6.222, 2.207, 5.65], [10.47, 9.946, 13.374], [1.329, 7.19, 10.559], [7.487, 4.775, 5.378], [0.604, 3.731, 7.936], [3.409, 4.463, 6.37], [5.507, 8.925, 7.213], [6.265, 3.812, 5.936], [5.701, 1.936, 14.756], [6.914, 9.664, 10.137], [0.049, 7.833, 8.233], [0.415, 8.904, 15.728], [2.859, 7.511, 6.832], [8.24, 4.535, 15.653], [9.984, 9.557, 6.232], [8.195, 8.849, 12.168], [9.77, 0.587, 6.724], [8.952, 3.64, 24.608], [1.959, 8.89, 24.615], [7.202, 10.304, 25.093], [3.702, 1.244, 26.622], [1.109, 9.803, 18.316], [3.754, 0.82, 21.181], [1.983, 3.425, 22.518], [5.454, 2.391, 26.196], [0.178, 10.044, 22.965], [7.368, 4.814, 22.77], [3.708, 8.936, 26.573], [0.158, 0.74, 21.171], [0.455, 6.74, 19.31], [1.956, 6.169, 24.805], [7.205, 6.495, 26.617], [3.755, 7.536, 22.783], [7.204, 5.054, 25.092], [1.955, 3.641, 24.611], [7.169, 0.582, 18.834], [5.457, 3.638, 24.609], [3.704, 10.303, 25.097], [8.966, 7.098, 20.905], [8.954, 8.888, 24.611], [7.087, 6.124, 21.128], [0.206, 6.495, 26.62], [5.453, 0.917, 24.808], [7.205, 1.246, 26.618], [5.051, 10.19, 17.548], [0.352, 6.113, 21.329], [9.502, 4.459, 20.722], [8.953, 2.392, 26.193], [3.706, 3.686, 26.567], [3.715, 10.069, 22.917], [1.956, 7.64, 26.197], [1.955, 0.918, 24.807], [0.204, 1.246, 26.62], [3.706, 6.493, 26.618], [3.761, 4.754, 22.98], [3.502, 3.59, 18.92], [7.211, 7.518, 22.66], [0.204, 10.305, 25.096], [3.705, 5.054, 25.092], [8.945, 8.654, 22.481], [8.97, 10.066, 21.019], [5.475, 3.357, 22.432], [3.773, 6.074, 21.318], [7.226, 2.234, 22.644], [8.705, 3.493, 18.112], [5.413, 10.039, 20.96], [5.455, 7.641, 26.193], [1.954, 2.391, 26.195], [0.204, 8.936, 26.571], [5.463, 8.678, 22.464], [3.693, 2.238, 22.671], [2.002, 4.882, 21.189], [8.954, 0.915, 24.805], [1.992, 8.732, 22.514], [5.453, 8.889, 24.609], [7.128, 0.783, 21.085], [7.184, 10.054, 22.884], [5.455, 6.166, 24.803], [9.806, 6.709, 17.054], [7.202, 8.937, 26.568], [8.898, 7.525, 14.865], [7.204, 3.688, 26.569], [5.473, 7.286, 20.893], [0.202, 3.688, 26.567], [0.204, 5.056, 25.093], [8.955, 7.641, 26.196], [8.955, 6.168, 24.806], [0.222, 2.231, 22.552], [8.965, 3.397, 22.465], [7.609, 4.817, 17.354], [5.474, 4.784, 21.019], [6.302, 3.376, 14.341], [2.307, 4.225, 14.735], [2.284, 7.174, 18.793], [0.15, 4.777, 22.994], [6.562, 1.295, 15.955], [2.223, 2.704, 18.939], [5.331, 6.784, 13.284], [2.663, 10.033, 18.069], [0.063, 1.583, 19.19], [7.254, 7.694, 15.501], [5.815, 7.801, 11.887], [4.164, 2.172, 15.272], [2.066, 7.374, 20.994], [7.826, 5.898, 18.948], [5.445, 2.014, 20.865], [3.341, 8.673, 18.875], [7.309, 9.16, 16.383], [8.821, 2.139, 20.763], [0.217, 7.556, 22.732], [9.277, 10.288, 12.366], [0.816, 3.899, 18.925], [2.082, 7.022, 17.216], [1.612, 9.961, 14.931], [3.157, 0.983, 18.98], [1.911, 10.183, 21.078], [9.274, 7.077, 18.735], [9.794, 3.127, 19.359], [1.601, 1.373, 14.572], [8.837, 8.579, 18.664], [2.021, 2.488, 16.978], [3.626, 6.409, 13.807], [2.056, 2.243, 20.754], [2.488, 2.579, 15.385], [3.439, 6.059, 19.229], [6.565, 0.099, 17.329], [5.732, 7.982, 14.508], [2.459, 9.189, 13.857], [6.213, 4.14, 17.458], [6.95, 6.576, 16.667], [9.862, 10.492, 10.776]]}, "structure_after_r2SCAN": {"cell_angstrom": [10.5, 10.5, 32.0], "elements": "O O O O O O Si O Si Si Si O O O O O Si Si Si O O O O O O Si Si Si O O O Si O O O O Si O O O O Si O O O O Si Si O O Si Si O O Si O O O O O Si Si Si Si O O O Si O O O Si O O Hf O O Hf Hf Hf O O O Hf O O O O Hf O O O Hf O O Hf O O O O Hf O Hf O O Hf O O O O O O Hf Hf Hf O Hf Hf O O O Hf Hf O Hf O O O Hf O Hf O O O O O O O O Hf Hf O O Hf V O O O V O O V V V O V O O O O O O O O O V O O V O O V V O O O O O V O V O O O O O", "tags": "010001100100101110101101100111011110100001101111011100001100000110101010222211121121122122122121222111221222211122111111122211121211212121222211111111111111111111111111111111111111111111", "positions_angstrom": [[2.609, 7.785, 8.415], [5.697, 5.319, 12.181], [5.663, 5.964, 8.632], [4.306, 8.141, 6.467], [8.296, 1.01, 6.304], [7.179, 6.105, 13.879], [8.569, 2.856, 11.699], [8.242, 5.737, 7.627], [5.286, 4.387, 8.566], [2.426, 5.717, 13.991], [10.488, 8.053, 6.581], [6.395, 3.799, 7.557], [4.469, 2.996, 12.131], [2.153, 3.563, 5.847], [5.366, 3.797, 10.013], [1.399, 9.706, 9.501], [4.681, 4.414, 11.344], [8.825, 5.439, 6.141], [1.3, 8.107, 9.245], [3.838, 4.085, 7.904], [5.125, 0.891, 10.628], [3.454, 5.327, 10.803], [0.274, 1.742, 6.137], [7.049, 2.497, 11.306], [1.323, 6.544, 14.773], [6.728, 1.001, 6.634], [0.624, 3.317, 6.381], [10.698, 7.425, 15.488], [8.65, 4.149, 12.684], [8.996, 1.55, 12.622], [6.477, 1.127, 8.262], [5.856, 0.132, 9.4], [1.661, 5.484, 12.589], [7.669, 7.138, 9.936], [3.279, 10.046, 15.942], [6.797, 8.0, 7.651], [0.388, 3.316, 9.528], [1.538, 8.068, 6.063], [9.853, 0.628, 8.331], [2.889, 5.972, 6.392], [6.051, 10.086, 6.21], [1.884, 5.673, 11.028], [1.142, 1.874, 9.745], [4.785, 4.361, 5.487], [5.942, 1.154, 13.257], [1.042, 4.56, 10.26], [5.637, 1.869, 11.823], [0.392, 0.454, 9.558], [9.567, 6.902, 5.843], [9.441, 3.086, 10.318], [7.228, 8.355, 10.96], [7.805, 4.582, 14.02], [9.976, 4.324, 5.811], [4.895, 9.647, 8.532], [7.15, 6.618, 8.444], [6.222, 2.207, 5.65], [10.544, 10.003, 13.358], [1.365, 7.145, 10.544], [7.487, 4.775, 5.378], [0.604, 3.731, 7.936], [3.409, 4.463, 6.37], [5.507, 8.925, 7.213], [6.265, 3.812, 5.936], [6.111, 2.044, 14.635], [6.988, 9.691, 10.076], [0.049, 7.833, 8.233], [0.793, 8.939, 15.634], [2.859, 7.511, 6.832], [8.694, 4.651, 15.371], [9.984, 9.557, 6.232], [8.289, 8.864, 12.11], [9.77, 0.587, 6.724], [9.794, 3.741, 24.258], [2.801, 8.992, 24.265], [8.044, 10.406, 24.743], [4.544, 1.346, 26.272], [1.878, 9.7, 18.146], [4.58, 0.895, 20.843], [2.799, 3.519, 22.192], [6.296, 2.493, 25.846], [1.004, 10.132, 22.611], [8.192, 4.908, 22.445], [4.549, 9.037, 26.223], [0.992, 0.825, 20.852], [1.232, 6.815, 18.926], [2.797, 6.27, 24.455], [8.047, 6.596, 26.268], [4.569, 7.619, 22.432], [8.045, 5.155, 24.742], [2.796, 3.742, 24.261], [7.904, 0.65, 18.508], [6.299, 3.739, 24.259], [4.545, 10.405, 24.747], [9.782, 7.204, 20.539], [9.795, 8.99, 24.262], [7.881, 6.198, 20.814], [1.047, 6.596, 26.27], [6.294, 1.018, 24.458], [8.046, 1.347, 26.268], [5.674, 10.367, 17.284], [1.183, 6.185, 20.979], [10.267, 4.568, 20.38], [9.795, 2.493, 25.843], [4.547, 3.788, 26.217], [4.554, 10.157, 22.564], [2.798, 7.741, 25.848], [2.796, 1.02, 24.457], [1.045, 1.348, 26.27], [4.548, 6.594, 26.268], [4.583, 4.844, 22.624], [4.226, 3.578, 18.511], [8.047, 7.617, 22.315], [1.046, 10.407, 24.746], [4.546, 5.155, 24.742], [9.772, 8.76, 22.147], [9.798, 10.164, 20.673], [6.284, 3.437, 22.099], [4.594, 6.159, 20.964], [8.041, 2.324, 22.316], [9.473, 3.639, 17.776], [6.23, 10.116, 20.614], [6.297, 7.742, 25.844], [2.796, 2.493, 25.846], [1.045, 9.038, 26.221], [6.288, 8.762, 22.126], [4.503, 2.325, 22.317], [2.823, 4.955, 20.842], [9.796, 1.017, 24.455], [2.82, 8.803, 22.168], [6.294, 8.99, 24.259], [7.938, 0.87, 20.759], [8.015, 10.145, 22.531], [6.297, 6.267, 24.453], [10.234, 6.631, 16.83], [8.043, 9.039, 26.218], [9.288, 7.543, 14.633], [8.046, 3.79, 26.22], [6.284, 7.371, 20.559], [1.043, 3.789, 26.217], [1.046, 5.157, 24.743], [9.796, 7.742, 25.846], [9.797, 6.269, 24.456], [1.018, 2.322, 22.223], [9.771, 3.489, 22.141], [8.289, 4.936, 17.142], [6.292, 4.863, 20.683], [6.606, 3.515, 14.199], [2.703, 4.237, 14.628], [3.077, 7.201, 18.406], [0.983, 4.875, 22.632], [7.144, 1.44, 15.705], [2.905, 2.757, 18.661], [5.558, 6.843, 13.194], [3.398, 10.036, 17.776], [0.823, 1.679, 18.854], [7.644, 7.733, 15.278], [5.875, 7.878, 11.785], [4.602, 2.209, 15.231], [2.877, 7.456, 20.623], [8.505, 6.017, 18.706], [6.26, 2.098, 20.527], [4.184, 8.671, 18.455], [7.81, 9.243, 16.091], [9.602, 2.248, 20.422], [1.036, 7.64, 22.364], [9.344, 10.332, 12.368], [1.574, 4.008, 18.663], [2.9, 6.996, 16.834], [1.996, 9.963, 14.782], [3.832, 1.015, 18.657], [2.74, 10.261, 20.754], [10.008, 7.195, 18.551], [10.531, 3.218, 19.037], [2.035, 1.35, 14.374], [9.666, 8.705, 18.311], [2.452, 2.442, 16.767], [3.883, 6.475, 13.699], [2.813, 2.306, 20.45], [2.91, 2.57, 15.196], [4.223, 6.085, 18.878], [7.202, 0.211, 17.038], [6.03, 8.017, 14.402], [2.624, 9.181, 13.573], [6.933, 4.206, 17.363], [7.419, 6.663, 16.48], [9.932, 10.536, 10.782]]}, "notes_on_the_results": {"note": "This is one small cell. Its step scatters from cell to cell by 0.6 to 1.2 V, depending on the layer, so only the mean of many is a prediction. A state's shares are as the DFT code divides it among the atoms, and another division would give other shares. In 27 of the 111 cells in the mean, cutting 3 bonds or fewer would part the two films. The other 84 have a mean shift of −0.61 ± 0.08 V."}, "run_times": ["melt and quench of 2 cells with the learned potential PET-MAD, 64 runs (186 atoms): 2,496 to 8,073 s each on 4 vCPUs (AMD EPYC, Intel Xeon).", "r²SCAN relaxation, 127 runs (186 atoms): 136 to 1,476 s each on 16 vCPUs (AMD EPYC, Intel Xeon).", "HSE06 single point, 4 runs (186 atoms): 783 to 1,793 s each on 16 vCPUs (AMD EPYC, Intel Xeon)."]}